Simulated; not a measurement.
{"formula": "CdUO2(TeO3)2", "space_group": "C2/m", "property": "relaxed structure and formation energy", "method": {"name": "r²SCAN+rVV10", "program": "dft", "known_error": "On compounds of Pa to Cm in our tests, with or without rVV10, it missed over 50 measured formation enthalpies by 0.07 to 0.08 eV per atom and 147 volumes by 2.2% on average. Its competing phases and elements may have used any of our builds. Put on one zero, their energies agreed within 0.13 meV per atom in nine of ten, but about one magnetic run in fifty ended in another state."}, "notes": ["A learned potential took the relaxation's first steps, and DFT finished it. No distortion of lower symmetry was looked for, except any that an order of spins or orbitals brings, so the crystal may be unstable against one.", "The values with spin–orbit coupling rest on a further run, with no atom moved. All the others leave it out. With Pa to Cm we haven't tested the coupling's effect on the formation energy against measurement, and it can differ much between functionals and between programs.", "The hull is built from a list of measured and predicted phases of these elements, in the same method. Most of those were relaxed by a learned potential and then loosely by DFT, which in a few left the potential's cell as it was.", "In our tests the cohesive energies of Th to Cm missed by up to 1 eV per atom.", "A label such as O1 counts that element's sites, in the structure's order.", "The formation energy is relative to hcp Cd, α-U, trigonal Te and O₂ molecules.", "Our list of phases has no other structure of this formula, so none was compared.", "Uranium has no stable isotope, so this crystal is radioactive.", "Where empty 5f levels set the gap, that in r²SCAN+rVV10 can be far narrower than a hybrid functional's, and we haven't tested it against measurement.", "With spin–orbit coupling a gap in r²SCAN+rVV10 is usually too narrow, so it needn't be nearer the real one than the gap without."], "values": {"formation_energy_eV_per_atom": -1.891, "energy_above_hull_meV_per_atom": 36, "cohesive_energy_eV_per_atom": 4.82, "band_gap_eV": 2.25, "gap_is_direct": false, "least_direct_gap_eV": 2.26, "density_g_per_cm3": 6.63, "volume_Å3_per_atom": 15.3, "magnetic_order": "none", "formation_energy_with_spin_orbit_eV_per_atom": -1.893, "band_gap_with_spin_orbit_eV": 2.09, "least_direct_gap_with_spin_orbit_eV": 2.11, "dimensions_of_bonding": 2, "is_polar": false, "nearest_neighbours_Å": {"U–O": 1.8, "Te–O": 1.84, "Cd–O": 2.22}, "neighbours": {"Cd": "6 O (2 at 2.22 and 4 at 2.42 Å)", "U": "6 O (2 at 1.80 and 4 at 2.27 Å, the nearest two 180° apart) [UO₆ octahedron, uneven bonds, angles 85 to 95°]", "Te": "3 O (1 at 1.84 and 2 at 1.91 Å) [TeO₃ trigonal pyramid]", "O1": "1 Te at 1.84 Å and 1 Cd at 2.22 Å (Te–O–Cd 131°)", "O2": "1 U at 1.80 Å", "O3": "1 Te at 1.91 Å, 1 U at 2.27 Å and 1 Cd at 2.42 Å"}, "shortest_distances_of_other_pairs_Å": {"Cd–U": 3.92}, "lowest_mixture_of_other_formulas": [{"formula": "UTeO5", "space_group": "Pbcm", "share_of_atoms": 0.583, "formation_energy_eV_per_atom": -2.381, "structure_is_from": "the Materials Project"}, {"formula": "CdTeO3", "space_group": "P2_1/c", "share_of_atoms": 0.417, "formation_energy_eV_per_atom": -1.29, "structure_is_from": "the Materials Project"}], "energy_above_that_mixture_meV_per_atom": 36}, "structure": {"cell": {"a": 12.917, "b": 6.014, "c": 5.042, "beta": 110.33}, "sites": [["Cd", "2a", 0, 0, 0], ["U", "2d", 0, 0.5, 0.5], ["Te", "4i", 0.2013, 0, 0.7315], ["O", "4i", 0.1639, 0, 0.3435], ["O", "4i", 0.4141, 0, 0.7151], ["O", "8j", 0.1017, 0.2214, 0.7729]], "relaxed_in": "r²SCAN+rVV10", "before_relaxation": {"source": "a calculated one from the Alexandria database", "space_group": "C2/m", "cell": {"a": 13.125, "b": 6.118, "c": 5.266, "beta": 110.69}, "sites": [["Cd", "2a", 0, 0, 0], ["U", "2d", 0, 0.5, 0.5], ["Te", "4i", 0.1968, 0, 0.7187], ["O", "4i", 0.1593, 0, 0.3425], ["O", "4i", 0.4121, 0, 0.703], ["O", "8j", 0.1003, 0.2229, 0.7669]]}}, "notes_on_the_results": {"notes": ["Through its 6 O, Cd shares edges with 2 Te, and corners with 4 U and 2 Te. Through its 6 O, U shares corners with 4 Cd and 4 Te. Through its 3 O, Te shares an edge with 1 Cd, and corners with 1 Cd and 2 U.", "The strongest bonds, judged by their lengths, form layers, and the shortest contact between those is Te–O at 2.78 Å.", "No moments survive from a start with parallel spins.", "The band gap is indirect, from the zone-boundary point k = (0, 0, 0.5) to a point near k = (0, 0.36, 0.5). The least direct gap lies at the zone-boundary point k = (0, 0, 0.5). Here k is in the reciprocal axes of the conventional cell."]}, "run_times": {"relaxation_and_ground_state": ["The learned potential PET-OMat, first guess at the structure, which DFT may not use (12 atoms): 5 s on 4 vCPUs (AMD EPYC).", "r²SCAN+rVV10 single point, 2 runs (12 atoms): 11 s (32 k-points) and 21 s (48 k-points, spin-polarised) on 4 vCPUs (Intel Xeon).", "r²SCAN+rVV10 relaxation, 2 runs (12 atoms): 41 s (243 k-points, 2 steps) and 49 s (48 k-points, 17 steps) on 16 vCPUs.", "r²SCAN+rVV10 single point with band energies (12 atoms, 48 k-points, bands at 105 k-points): 9 s on 16 vCPUs (Intel Xeon).", "r²SCAN+rVV10 single point with band energies (12 atoms, 48 k-points, bands at 15 k-points): 14 s on 4 vCPUs (Intel Xeon).", "r²SCAN+rVV10+SOC single point with band energies, 2 runs (12 atoms, 32 k-points): 11 s (bands at 13 k-points) and 14 s (with a search for the band edges over many further k-points) on 16 vCPUs (Intel Xeon).", "Together these used 36 vCPU-minutes."]}}